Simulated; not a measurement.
{"formula": "V5Si3", "space_group": "I4/mcm", "property": "relaxed structure and ground state", "method": {"name": "OFR2", "program": "VASP 6.6.1", "in_general": "The crystal is relaxed with density functional theory in VASP, a plane-wave PAW code, using OFR2, a meta-GGA functional that takes the density's Laplacian in place of the orbitals' kinetic energy, with spin. DFT starts from a learned potential's guess (PET-MAD or PET-OMat) where that lies near the starting structure, and from the starting structure too where the guess goes far. A few collinear magnetic orders are tried wherever a moment survives, and the relaxation keeps the starting symmetry unless such an order lowers it. All this is at 0 K, for perfectly ordered crystals, without zero-point energy, spin–orbit coupling, a Hubbard U or long-range dispersion forces. VASP gives the energies, forces and stresses, and our own optimiser moves the atoms and the cell, with the stress corrected for the finite cutoff. In our tests 14 of 17 magnets with up to four atoms gave a result, for 4 to 38 core-hours each, and most larger ones hadn't after three hours on 16 CPUs. Its stress missed its energy's slope by enough to move the volumes of elemental H, Mn and Fe by 4 to 5%, and its forces on Zr were noisy by up to 0.08 eV/Å. Two elements that it doesn't take here converged in it to energies that seem too low by over 0.1 eV per atom, and a compound could do the same.", "caveats": ["In our tests this functional took one or more elements, which it isn't run on, to energies that seem too low by over 0.1 eV per atom. A compound could do the same."]}, "values": {"volume_Å3_per_atom": 12.73, "density_g_per_cm3": 5.53, "formation_energy_eV_per_atom": -0.581, "band_gap_eV": 0.0, "magnetic_order": "none"}, "structure": {"cell": {"a": 9.323, "c": 4.685}, "sites": [["V", "4b", 0, 0.5, 0.25], ["V", "16k", 0.0744, 0.2248, 0], ["Si", "4a", 0, 0, 0.25], ["Si", "8h", 0.1661, 0.6661, 0]], "relaxed_in": "OFR2", "starting_structure": "a measured one from the Crystallography Open Database", "before_relaxation": {"space_group": "I4/mcm", "cell": {"a": 9.429, "c": 4.756}, "sites": [["V", "4b", 0, 0.5, 0.25], ["V", "16k", 0.074, 0.223, 0], ["Si", "4a", 0, 0, 0.25], ["Si", "8h", 0.17, 0.67, 0]]}}, "measured": ["Measured at an unlisted temperature: a = 9.429 Å and c = 4.756 Å (Acta Chemica Scandinavica 9, 1107, 1955; COD 1539602). The relaxed volume is 3.7% smaller. In the measured cell, the relaxed fractional coordinates put every atom within 0.06 Å of its measured place."], "notes_on_the_results": {"notes": ["Relaxed V₅Si₃: space group I4/mcm, 16 atoms in the primitive cell, 12.73 Å³ per atom, 5.53 g/cm³", "Neighbours: V1 has 10 V (2 at 2.34 and 8 at 2.90 Å) and 4 Si at 2.48 Å. V2 has 6 Si at 2.46 to 2.69 Å and 9 V at 2.65 to 3.12 Å. Si1 has 2 Si at 2.34 Å and 8 V at 2.50 Å. Si2 has 10 V (2 at 2.46, 4 at 2.48 and 4 at 2.69 Å).", "Formation energy: −0.581 eV per atom, from bcc V (space group Im-3m) and Si (space group Fd-3m).", "Magnetism: no moments. No lower state came from starting with parallel or opposed spins.", "Band gap (OFR2): none, so it is a metal. The density of states at the Fermi level, averaged over about 0.1 eV, is 0.61 per eV per atom."]}, "run_times": {"this_calculation": ["VASP, OFR2 single point, 2 runs (16 atoms, light settings): 5.0 min (160 k-points) and 5.1 min (24 k-points, spin-polarised) on 4 vCPUs (AMD EPYC).", "VASP, OFR2 single point, 14 runs: from 3.4 min (16 atoms, 160 k-points, spin-polarised, light settings) to 26 min (32 atoms, 80 k-points, spin-polarised, light settings) on 16 vCPUs, summing to 1.9 h.", "The learned potential PET-OMat, finite-difference Hessian to precondition DFT's relaxation (16 atoms): 9 s on 4 vCPUs (Intel Xeon).", "VASP, OFR2 relaxation (16 atoms, 160 k-points, 3 steps): 6.2 min on 16 vCPUs (AMD EPYC).", "VASP, OFR2 single point with band energies (16 atoms, 320 k-points, bands at 82 k-points): 6.2 min on 16 vCPUs (Intel Xeon).", "Together these used 35 vCPU-hours."]}}